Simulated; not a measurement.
{"formula": "PuTeCl", "space_group": "P2_1/m", "property": "magnetic ground state among collinear orders", "method": {"name": "r²SCAN+rVV10", "program": "dft", "known_error": "On compounds of Ce, Yb and the actinides in our tests, it told rightly whether a magnet has a net moment or is an antiferromagnet in 29 of 41, and gave moments to 30 of 43 that have no magnetic order."}, "notes": ["The moments are spins alone, and a site's is that within a sphere whose radius is about 0.4 of its atom's shortest bond.", "The values with spin–orbit coupling rest on a further run, with no atom moved and the spins started along c. All the others leave it out. A small change in an actinide's spin doesn't show that the coupling matters little.", "A partly filled 5f shell has several states in r²SCAN, and a calculation can end in one that is up to 0.1 eV per atom above the lowest, with another gap and another ranking of the magnetic orders.", "The moments on plutonium are the spins alone, without the orbital moment, which opposes the spin and is usually as large or larger. The real moments on plutonium, and their order, may be quite different, or they may vanish. With five 5f electrons plutonium's real moment is about 1 μB at most, and with six it is zero, so a larger spin here doesn't mean a larger real moment.", "r²SCAN puts the filled 5f levels of plutonium too high and the empty ones too low, so the real gap may be much wider than r²SCAN's."], "caution": "Some of these results are doubtful; see the notes after them.", "structure": {"cell": {"a": 6.126, "b": 4.535, "c": 7.426, "beta": 109.89}, "sites": [["Pu", "2e", 0.1692, 0.25, 0.294], ["Te", "2e", 0.7108, 0.25, 0.392], ["Cl", "2e", 0.792, 0.25, 0.9243]], "relaxed_in": "r²SCAN+rVV10", "starting_structure": "a calculated one from the Alexandria database"}, "values": {"magnetic_order": "antiferromagnetic", "kind_of_order_is_decided_in_this_method": true, "net_moment_μB_per_formula_unit": 0.0, "site_moments_μB": {"Pu": [4.82, -4.82], "Te": [0.05, -0.05]}, "with_spin_orbit": {"sizes_of_spin_moments_μB": {"Pu": 4.64}}, "without_it_on_the_same_k_points": {"sizes_of_spin_moments_μB": {"Pu": 4.82}}, "list_of_orders": [{"order": "parallel spins", "energy_meV_per_magnetic_atom": 0}, {"order": "the ground state's order (spins opposed in all of the Pu–Pu pairs at 4.57 Å, half at 4.73 Å, half at 4.75 Å, none at 6.13 Å and all at 7.38 Å)", "energy_meV_per_magnetic_atom": 0.6}, {"order": "spins opposed in all of the Pu–Pu pairs at 4.57 Å, half at 4.73 Å, half at 4.75 Å, none at 6.13 Å and none at 7.38 Å", "energy_meV_per_magnetic_atom": 0.9}, {"order": "spins opposed in none of the Pu–Pu pairs at 4.57 Å, all at 4.73 Å, none at 4.75 Å, none at 6.13 Å and all at 7.38 Å", "energy_meV_per_magnetic_atom": 1.0}, {"order": "spins opposed in none of the Pu–Pu pairs at 4.57 Å, none at 4.73 Å, half at 4.75 Å, all at 6.13 Å and none at 7.38 Å", "energy_meV_per_magnetic_atom": 3.0}]}, "ground_state": {"method": "r²SCAN+rVV10", "program": "dft", "energy_above_hull_meV_per_atom": 49}, "notes_on_the_results": {"notes": ["By their coarse meshes of k-points, the list's energies can be several meV off.", "The crystal's relaxation moved far from the starting structure.", "The crystal's strongest bonds, judged by their lengths, formed layers before its relaxation, and now form a three-dimensional network.", "The crystal lies 49 meV per atom above another structure of this formula, one built by analogy in space group P4/nmm.", "Spins are opposed in all of the Pu–Pu pairs at 4.53 Å and in half at 4.73 Å. The spins form alternating (011) layers, 3.8 Å apart. The pairs that Te bridges at over 140° are Pu–Te–Pu at 6.13 Å (155°), all parallel.", "This is the lowest state found from 17 collinear starts. The list's distances and energies, per Pu, are from rougher runs with fewer k-points, on the structure relaxed from parallel spins. With the two compared states relaxed and with the full k-points, this state lies 3.3 meV per Pu below parallel spins. The list leaves out further states, from +3.4 up. In the list, the state at 0 is a metal.", "In its magnetic order, a distortion strains the crystal by up to 2.5% and shifts atoms by up to 0.05 Å, which is averaged out in the structure that is given. Before that averaging, Pu has 3 Cl (1 at 2.82, 1 at 2.86 and 1 at 2.93 Å)."]}}